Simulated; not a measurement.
{"formula": "Gd2PtAl6Si4", "space_group": "R-3m", "property": "orbital make-up of the electronic states", "method": {"name": "r²SCAN, with Löwdin's projections of the states", "program": "our DFT code", "known_error": "In our tests on 61 crystals, our DFT code and VASP agreed within 0.05 eV on a centre and 1 point on a share nine times in ten, but another choice of orbitals often changes a share by 10 to 60% of itself, and typically moves a centre by 0.1 eV, or by 0.3 for an early metal's d and 0.7 for a metal's p."}, "notes": ["Our DFT code projects the states on free atoms' orbitals, made orthogonal by Löwdin's method, and our own script averages over energy, so counts and shares are approximate.", "A shell's centre is the mean energy of the middle 80% of its filled states, over all its element's atoms, and its marks are the means around their 10% and 90% points. Its count includes its share of the bonds, so a formally empty shell has one too.", "r²SCAN puts Gd's filled 4f states about 3 eV too high, and its empty ones too low.", "Energies are from the Fermi level, and states are counted down to −12 eV, or −17 for Gd 5d, Al 3p and Si 3p. A shell may have gaps between its marks, so its centre is a mean and needn't be a level. Weight in a distant band can pull a mark far out, and the centre too.", "Densities of states are of both spins, and are converged to about 5%, except beside narrow peaks and in dips. Those at the Fermi level are averaged over about 0.1 eV, so beside a steep edge they take in its tail.", "The rest of the states lies in shells that aren't named, such as most elements' outer s, or in no orbital, as between the atoms. Most metals' empty p shells aren't projected on, so their neighbours' counts and shares take in part of that weight.", "The d shell of Gd is wide enough to take in part of the neighbours' states, so its weight in the filled states and at the Fermi level can be too high.", "These states are calculated without spin–orbit coupling, which would split Gd 4f and Pt 5d.", "The remaining notes are on the crystal's structure and ground state.", "r²SCAN can choose the wrong magnetic order in a metal."], "caution": "The crystal's structure or ground state is in some doubt; see the notes after the results.", "structure": {"cell": {"a": 4.154, "c": 51.229}, "sites": [["Gd", "6c", 0, 0, 0.4334], ["Pt", "3a", 0, 0, 0], ["Al", "6c", 0, 0, 0.0493], ["Al", "6c", 0, 0, 0.1848], ["Al", "6c", 0, 0, 0.3183], ["Si", "6c", 0, 0, 0.1353], ["Si", "6c", 0, 0, 0.2668]], "relaxed_in": "r²SCAN", "starting_structure": "a measured one from the Crystallography Open Database"}, "values": {"filled_shells": {"Gd 5d": {"electrons_per_atom": 2.2, "centre_eV": -2.98, "lower_mark_eV": -7.5, "upper_mark_eV": -0.7}, "Gd 4f": {"electrons_per_atom": 7.1, "centre_eV": -5.74, "lower_mark_eV": -5.8, "upper_mark_eV": -5.7}, "Pt 5d": {"electrons_per_atom": 9.0, "centre_eV": -4.8, "lower_mark_eV": -6.2, "upper_mark_eV": -3.0}, "Al 3p": {"electrons_per_atom": 2.0, "centre_eV": -4.5, "lower_mark_eV": -9.2, "upper_mark_eV": -1.2}, "Si 3p": {"electrons_per_atom": 3.2, "centre_eV": -3.26, "lower_mark_eV": -6.2, "upper_mark_eV": -1.4}}, "states_at_the_fermi_level_per_eV_per_atom": 0.23, "mean_states_per_eV_per_atom_in_ranges_from_the_fermi_level": {"−1.5 to 0 eV": 0.25, "−0.3 to 0 eV": 0.22, "0 to 0.3 eV": 0.26, "0 to 1.5 eV": 0.95}, "shares_at_the_fermi_level_percent": {"Gd 5d": 31, "Al 3p": 28, "Si 3p": 17, "Pt 5d": 3, "Gd 4f": 2, "the rest": 20}, "states_at_the_fermi_level_per_eV_per_atom_of_its_element": {"Gd 5d": 0.45, "Gd 4f": 0.032, "Pt 5d": 0.079, "Al 3p": 0.14, "Si 3p": 0.12}}, "ground_state": {"method": "r²SCAN", "program": "our DFT code", "energy_above_hull_meV_per_atom": 0, "magnetic_order": "ferromagnetic", "kind_of_order_is_decided_in_this_method": false}, "notes_on_the_results": {"notes": ["Within 1.5 eV of the Fermi level the density of states, per eV and atom and averaged over about 0.1 eV, is highest (3.41) at +1.35 eV. It stays above half of that from +1.18 to +1.48 eV. Within 1.5 eV of the Fermi level it is lowest (0.21) at −0.30 eV.", "The remaining notes are on the crystal's structure and ground state.", "The magnetic order is undecided, since the lowest states are too close to rank with confidence.", "A further run with spin–orbit coupling ended with markedly other moments than the ground state's, which may or may not be the coupling's doing."]}, "run_times": {"this_property": ["Our DFT code, r²SCAN single point with density of states (13 atoms, 10×10×10 k-mesh, 18×18×18 k-mesh for the density of states, spin-polarised): 2.3 min on 16 vCPUs (AMD EPYC)."]}}